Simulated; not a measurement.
{"formula": "NaBr", "space_group": "Fm-3m", "property": "surface energy and band edges", "of": {"face": "(1 1 0)", "termination": "NaBr, with NaBr at 2.09 Å beneath it as cut"}, "method": {"name": "r²SCAN+rVV10 on a slab, with HSE06 for the band edges that are marked so", "program": "dft", "known_error": "In our tests on ten faces, ionisation energies were on average 0.4 eV off in HSE06 and 0.8 in r²SCAN, and up to 1.1 and 1.7 too low (MgO), and seven faces' affinities 0.3 and 0.4 eV off on average, and up to 0.9 and 1.2; the surface energy is untested."}, "notes": ["The band edges are the crystal's own, and leave out the face's states in the gap.", "The cut breaks 16.3 Na–Br (2.95 Å) bonds per nm², for the two new faces together.", "The slab is bare and stoichiometric. A learned potential (PET-OMat) chose its cut and starting positions, from which r²SCAN+rVV10 relaxed it, with its middle held. A reconstruction may have been missed.", "The remaining notes are on the crystal's structure and ground state.", "The gap of a halide in r²SCAN+rVV10 is typically 25 to 35% too narrow, by our tests."], "structure": {"cell": {"a": 5.897}, "sites": [["Na", "4a", 0, 0, 0], ["Br", "4b", 0.5, 0.5, 0.5]], "relaxed_in": "r²SCAN+rVV10", "starting_structure": "a measured one from the Crystallography Open Database", "slab": {"atoms": 20, "thickness_A": 20.9, "surface_cell": {"a": 4.17, "b": 5.9, "gamma": 90.0}}}, "values": {"surface_energy_J_per_m2": 0.4, "ionisation_energy_eV": 6.63, "electron_affinity_eV": 1.64, "ionisation_energy_hse06_eV": 7.09, "electron_affinity_hse06_eV": 1.6, "gap_at_face_eV": 4.43, "filled_surface_states_above_valence_top_eV": 0.43, "empty_surface_states_below_conduction_bottom_eV": 0.14, "tensile_surface_stress_averaged_over_directions_N_per_m": 0.2, "outer_atoms_move_out_from_slab_middle_A": {"Na": -0.17, "Br": 0.04}}, "measured": ["Measured on NaBr (Fm-3m): electron affinity 0.4 eV (experimental parameter quoted from the review by Poole et al.).", "Measured on NaBr (Fm-3m): surface energy 0.178 J/m² ((001) face, extrapolated to 0 K, cleavage or contact angle)."], "ground_state": {"method": "r²SCAN+rVV10", "program": "dft", "energy_above_hull_meV_per_atom": 0, "magnetic_order": "none"}, "notes_on_the_results": {"notes": ["Another cut of this face gives 0.35 J/m²."]}, "run_times": {"this_property": ["The learned potential PET-OMat, first guess at the structure, which DFT may not use (2 atoms): 8 s on 4 vCPUs (AMD EPYC).", "The learned potential PET-OMat, screening and relaxations of candidate slabs, 3 runs (at most 128 atoms): from 17 s (1 face) to 36 s (7 faces) on 16 vCPUs (AMD EPYC), summing to 80 s.", "r²SCAN+rVV10 relaxation in a fixed cell, 3 runs (cell with vacuum): from 15 s (10 atoms, 16 k-points, 3 steps) to 19 s (14 atoms, 12 k-points, 4 steps) on 4 vCPUs (Intel Xeon), summing to 53 s.", "r²SCAN+rVV10 relaxation in a fixed cell, 7 runs (cell with vacuum): from 9 s (20 atoms, 12 k-points, 3 steps) to 43 s (48 atoms, 6 k-points, 3 steps) on 16 vCPUs (Intel Xeon), summing to 2.7 min.", "r²SCAN+rVV10 single point, 13 runs: from 6 s (2 atoms, 225 k-points) to 52 s (28 atoms, 6 k-points, cell with vacuum) on 4 vCPUs (Intel Xeon), summing to 4.0 min.", "r²SCAN+rVV10 single point, 7 runs (cell with vacuum): from 13 s (48 atoms, 3 k-points) to 69 s (64 atoms, 8 k-points) on 16 vCPUs (Intel Xeon), summing to 3.3 min.", "r²SCAN+rVV10 single point with band energies, 5 runs (cell with vacuum): from 9 s (14 atoms, 25 k-points, bands at 23 k-points) to 2.0 min (64 atoms, 8 k-points, bands at 18 k-points) on 16 vCPUs (Intel Xeon), summing to 4.1 min.", "r²SCAN+rVV10 single point with band energies (2 atoms, 5×5×5 k-mesh, bands at 1 k-point): 6 s on 4 vCPUs (Intel Xeon).", "HSE06 single point with band energies (2 atoms, 5×5×5 k-mesh, bands at 1 k-point): 4 s on 16 vCPUs (AMD EPYC).", "HSE06 single point, 5 runs (cell with vacuum): from 7 s (10 atoms, 9 k-points) to 1.8 min (48 atoms, 3 k-points) on 16 vCPUs (Intel Xeon), summing to 4.1 min.", "Together these used 4.5 vCPU-hours.", "These runs were for 5 cuts of its faces together."]}}